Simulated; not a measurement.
{"title": "A matched pair for the selective deposition of Ru: Ru(dmbd)(CO)₃, with Si(nPr)(OMe)₃ as the inhibitor, on Ru(0001) and on Si₃N₄", "precursor": "Ru(dmbd)(CO)₃ [tricarbonyl(2,3-dimethylbutadiene)ruthenium]", "inhibitor": "Si(nPr)(OMe)₃ [trimethoxy(propyl)silane]", "co-reactant": "H₂ [hydrogen]", "series": ["Selective deposition: Ru(dmbd)(CO)₃ [tricarbonyl(2,3-dimethylbutadiene)ruthenium], after each inhibitor, on two surfaces. The first is bare Ru(0001), and the second is amorphous Si₃N₄ with 4.3 NH₂ and 4.3 NH per nm²"], "method": "Plane-wave PAW DFT, on periodic slabs. Learned potentials quenched any glass and proposed the poses and paths, and r²SCAN+rVV10 refined the lowest, so it gives the structures, bond lengths and charges. The other functionals' energies are single points on those structures, with hybrids only where the slab has a gap. A lower pose or path may exist, and only a few sorts of first reaction were searched. On a layer those were up to three sorts at what is left of the surface, and one attack on the inhibitor.", "known_errors": "Such calculations failed our test of whether they predict a measured selectivity. A kinetic rule, which we fixed beforehand, turned their energies into a call of growth on one surface, on the other, or with no selectivity. It was right for 22 of 50 published cases (44%), where always saying “no selectivity” is right for 25. Of the 25 selective cases it got 6 and had 3 backwards, and it called 9 of the other 25 selective. Where all the functionals agreed it was right for 19 of 38. On 24 further cases it got 11, as does that same guess. This tests the slabs, the energies and that rule together, and says nothing of any one energy's accuracy. The simpler comparisons of rates that are given here weren't tested themselves, and neither they nor the methods' agreement should be read as a forecast of whether or where a film grows. Each surface is one small, ideal patch, which is taken to stay as it is. A rate is that of the most reactive site that was found, however scarce, so a face with few such sites can seem as reactive as one with many. Steps, grain boundaries, dirt, later reactions, the precursor's decomposition in the gas and the growth of nuclei are left out, so a ratio of first steps' rates isn't a film's selectivity. This method's transition states missed our check against measurements: r²SCAN+rVV10 put 18 of 19, mostly of small molecules on silicon and metals, lower against the gas than experiments do, and was off by 0.38 eV on average (76% of their mean size, or 3.7 decades in a rate at 250 °C), and rev-vdW-DF2 by 0.30 eV (59%). A second check judged r²SCAN+rVV10's mean errors by pass marks that we fixed beforehand. Its measurements are mostly of small molecules, and its desorptions mostly of weakly bound ones, near 200 K. The 55 free-energy barriers to desorption from metals were 22% off, mostly too high, which passes, but is no better than guessing one value for all (rev-vdW-DF2 was 30% off, mostly too low, and misses). Without Au and Ag r²SCAN+rVV10's error is 32%, which would miss. The 31 on bare oxides and graphite were 18% off, which passes (rev-vdW-DF2 was 29% off, and misses). The 20 prefactors of desorption were 1.5 decades off, mostly too high, which only just passes, but is no better than guessing one value for all. The 16 free-energy barriers to a first reaction on metals were 26% off, mostly too low, which misses (rev-vdW-DF2 was 26% off, mostly too low, and misses). The 14 free-energy barriers to a layer's decomposition on metals were 51% off, mostly too high, which misses, and is no better than guessing one value for all (rev-vdW-DF2 was 50% off, and misses). The worst was four times too high, in a perfect layer that left its fragments no free site, and 3 more layers gave no value. The 10 chances that a precursor reacts at a collision were 4.2 decades off, too high in 8, which misses, and is no better than guessing one value for all (rev-vdW-DF2 was 4.0 decades off, too high in 8, and misses). About half of those references are our estimates from the dose that saturates a face, whereas the calculation is for its best site. The 12 chances that H₂ or CH₄ reacts at a collision with a metal were 1.6 decades off, too high in 12, which passes (rev-vdW-DF2 was 1.0 decades off, too high in 10, and passes). The 43 full layers' densities were 27% off, which misses. On metals the outcome was right for 42 of 43 molecules that react on heating, and 18 of 27 that leave whole, which misses. Another 5 of its slowest cases hadn't ended. No rate was checked for a precursor of Mo, Ru or Hf, on a native oxide, or for any precursor on a layer. The Si₃N₄ slab isn't in its lowest form. The values here count from the slab as it was prepared, unless they say otherwise.", "definitions": "Energies are electronic ones, in eV, with no zero-point term. A binding energy, a top and a reaction energy count from the surface and the molecule apart, and are negative where they lie lower. A reaction's top is its highest saddle, or what stands in for one, and its products may lie higher still. Its barrier is that top above the whole molecule's bound state, as it's given. No barrier was searched between that state and the gas or a path's start, so the desorption barrier is taken as the binding's size. A reaction's values are those of the site where its path was followed, and its product may lie lower at another. A table of the fastest reaction's rates takes each method's own fastest at each temperature. But on a layer each reaction's way in from the gas was followed too, and gives the top where it's the harder step. A layer's loss counts from the intact layer, with any co-reactant apart. It's that of one of the better-held molecules, so a weaker one may go sooner, and the last ones later. A method that has no value for it is given r²SCAN+rVV10's in the fates. Those and the uptakes are a freshly dosed layer's, before any co-reactant. A star marks what is bound to the surface, and ·H a molecule or ligand that has taken up a hydrogen.", "rates": {"about": "Rates are by transition-state theory, from each named method's energies on r²SCAN+rVV10's structures, with a value for each temperature. The spread is the range of the methods' logarithms. rev-vdW-DF2 and optB88-vdW are close kin, so their agreement shows little. Gases are ideal, with their translation, rigid rotation, symmetry number and spin. Calculated vibrations are r²SCAN+rVV10's harmonic ones, of the whole molecule and of the surface's light atoms that it engages. A small imaginary one counts as real, and any under 50 cm⁻¹ is raised to that. Estimated vibrations come from a rule of ours, which turns a gas's rigid motions into soft vibrations and is fitted to calculated ones, so their prefactors are only typical ones. On 919 calculated states, most of them outside that fit, it misses the free energy's thermal part by 12% on average (about 13-fold in a rate at 280 °C), and by far more with bulky ligands, so it's shifted to match a like calculated state where there is one. For a bulky precursor that is bonded or reacting on an insulator's layer, that shift instead comes from fits of ours to how tightly its structure is held, made on about 4,000 calculated states. With each face left out in turn, they miss those states' thermal part by 5% on average (about threefold in a rate at 250 °C). They're less sure in the most crowded states, and at a top that is no saddle. On a conductor's layer the same fits are used, and are less sure, since they were made on insulators. They're corrected there by half of their mean miss on the clean face, for that precursor or else for others. Every site is taken to cover 0.2 nm², to match the calculated one, to ignore its neighbours and to trap each molecule that strikes it while it's empty. Desorption follows from that by detailed balance. “At once” marks a constant over kT/h, about 10¹³ s⁻¹, where this theory fails and no spread is given. A reaction's rate is how fast an unreacted site is converted for good, if that were its only reaction. A product can fall back until its by-product leaves, or until a further step uses it up, which is assumed to take a second. Only the time that a site spends unreacted is counted, so a rate can exceed that step's. A reaction with no barrier, whose product lies below the bound molecule, is taken straight from the gas, with no wait as that molecule, so its rate is an upper limit. A layer's group that leaves as a molecule counts as lost only once it's in the gas. An H atom that splits off an arriving molecule on a metal is assumed not to return. The rate includes the wait for a molecule, so it can't exceed the collisions, and methods that all reach that limit may still differ on the barrier. Tunnelling, other conformers and a weakly bound molecule's free gliding are left out, so the spread isn't the whole error. These are single steps on an ideal face, and not rates of growth.", "celsius": [150, 250, 350], "pressures_Pa": {"precursor": 10, "inhibitor": 100, "co-reactant": 100}}, "surfaces": {"Ru(0001)": {"is": "bare Ru(0001)", "work_function_eV": {"r²SCAN+rVV10": 5.15}}, "Si₃N₄": {"is": "amorphous Si₃N₄ with 4.3 NH₂ and 4.3 NH per nm²", "note": "This is one patch of 1.2 nm² of one glass, whose sites differ from each other and from other patches'. Its top has tetrahedra that share an edge, which may be unusually reactive.", "slab's_band_edges_from_the_vacuum_eV": {"r²SCAN+rVV10": {"highest_filled": -4.53, "lowest_empty": -0.76}, "HSE06-D3(BJ)": {"highest_filled": -5.15, "lowest_empty": -0.75}}}}, "precursor_on_the_clean_surfaces": {"Ru(0001)": {"cell": "1.01 nm², 64 atoms before the gas, 3×3 k-points and 540 eV", "whole_molecule": {"held_by": "9 bonds between its C and the face's Ru, 3 bonds between its O and the face's Ru and 3 bonds between its Ru and the face's Ru", "shortest_distances_Å": {"its C to the face's Ru": 2.13, "its O to the face's Ru": 2.13, "its Ru to the face's Ru": 2.76}, "its_most_stretched_bond": "C–O, by 9%", "bader_charge_of_the_bound_molecule_e": -1.48, "binding_energy_eV": {"r²SCAN+rVV10": -4.14, "rev-vdW-DF2": -3.49, "optB88-vdW": -3.22, "spread": "0.92 eV (22%)"}, "vibrations": "calculated", "desorption": {"log10_prefactor_per_second_at_250_C": 20.8, "log10_rate_constant_per_second": {"r²SCAN+rVV10": [-28.4, -19.0, -12.6], "rev-vdW-DF2": [-20.7, -12.7, -7.4], "optB88-vdW": [-17.4, -10.1, -5.1], "spread": [11.0, 8.9, 7.5]}}}, "fastest_reaction_by_r²SCAN+rVV10_at_250_C": {"equation": "Ru(dmbd)(CO)₃ → Ru(dmbd)(CO)₂* + CO*", "doubts": ["Some of these results are doubtful; see the notes after them."], "sort": "scission of its Ru–CO bond", "bader_charge_of_the_gas's_atoms_at_its_end_e": -1.04, "vibrations": "calculated", "notes_on_the_results": {"doubts": ["No barrier was found on the path to its product, so its rate is an upper limit.", "Its reaction energy is that of a lower form of the product, to which no way was calculated."]}}, "other_reactions": [{"equation": "Ru(dmbd)(CO)₃ → C₉H₉O₃Ru* + H*, by C–H scission", "doubts": ["Some of these results are doubtful; see the notes after them."], "notes_on_the_results": {"doubts": ["In its product's settled form a further bond (Ru–C) is 43% longer than in the gas, and so has all but parted.", "Its reaction energy is that of a lower form of the product, to which no way was calculated."]}}]}, "Si₃N₄": {"cell": "1.16 nm², 105 atoms before the gas, 1×1 k-points and 540 eV", "doubts": ["Some of these results are doubtful; see the notes after them."], "whole_molecule": {"held_by": "no bond or hydrogen bond, going by distances", "shortest_distances_Å": {"its C to the face's H": 2.4}, "bader_charge_of_the_bound_molecule_e": -0.02, "binding_energy_eV": {"r²SCAN+rVV10": -0.78, "rev-vdW-DF2": -0.67, "optB88-vdW": -0.92, "HSE06-D3(BJ)": -0.88, "ωB97M-V": -0.84, "spread": "0.25 eV (32%)"}, "vibrations": "calculated", "desorption": {"log10_prefactor_per_second_at_250_C": 17.9, "log10_rate_constant_per_second": {"r²SCAN+rVV10": [9.8, 11.4, 12.4], "rev-vdW-DF2": [11.2, 12.5, "at once"], "optB88-vdW": [8.2, 10.1, 11.3], "HSE06-D3(BJ)": [8.6, 10.4, 11.6], "ωB97M-V": [9.1, 10.8, 11.9], "spread": [3.0, 2.4, null]}}}, "fastest_reaction_by_r²SCAN+rVV10_at_250_C": {"equation": "Ru(dmbd)(CO)₃ → Ru(dmbd)(CO)₂* + CO", "sort": "loss of its CO to the gas", "lengths_at_its_top_Å": {"Ru–C, parting": 1.86, "Ru–N, forming": 2.95}, "reaction_energy_with_the_by_product_in_the_gas_eV": {"r²SCAN+rVV10": 0.2, "rev-vdW-DF2": 0.27, "optB88-vdW": 0.02, "HSE06-D3(BJ)": 0.03, "ωB97M-V": -0.07, "spread": "0.34 eV (170%)"}, "desorption_barrier_of_the_by_product_eV": {"r²SCAN+rVV10": 0.16, "rev-vdW-DF2": 0.13, "optB88-vdW": 0.21, "HSE06-D3(BJ)": 0.18, "ωB97M-V": 0.16, "spread": "0.08 eV (50%)"}, "vibrations": "calculated", "log10_prefactor_per_second_at_250_C": 13.6}, "other_reactions": [{"equation": "Ru(dmbd)(CO)₃ → RuC₉H₁₀O₃(NH₂)*, with what it took from the face in brackets"}, {"equation": "N–H* + Ru(dmbd)(CO)₃ → N–Ru(CO)₃(dmbd·H)*", "notes_on_the_results": {"doubts": ["At 250 °C its product mostly falls back.", "A path with a saddle 0.88 eV lower was passed over, for its poorer product or its other stages."]}}], "notes_on_the_results": {"doubts": ["D3's coefficients for Ru switch near these structures, by a step of about 0.09 eV for each such atom, so HSE06-D3(BJ)'s values are less sure."]}}}, "inhibitor_on_the_clean_surfaces": {"Ru(0001)": {"cell": "1.01 nm², 64 atoms before the gas, 3×3 k-points and 540 eV", "whole_molecule": {"held_by": "2 bonds between its O and the face's Ru", "shortest_distances_Å": {"its O to the face's Ru": 2.26}, "bader_charge_of_the_bound_molecule_e": -0.05, "binding_energy_eV": {"r²SCAN+rVV10": -1.86, "rev-vdW-DF2": -1.43, "optB88-vdW": -1.58, "spread": "0.43 eV (23%)"}, "vibrations": "calculated", "desorption": {"log10_prefactor_per_second_at_250_C": 20.2, "log10_rate_constant_per_second": {"r²SCAN+rVV10": [-1.2, 2.9, 5.6], "rev-vdW-DF2": [3.9, 7.0, 9.1], "optB88-vdW": [2.1, 5.6, 7.9], "spread": [5.1, 4.1, 3.5]}}}, "fastest_reaction_by_r²SCAN+rVV10_at_250_C": {"equation": "Si(nPr)(OMe)₃ → C₆H₁₅O₃Si* + H*, by C–H scission", "doubts": ["Some of these results are doubtful; see the notes after them."], "sort": "scission of one of its C–H bonds", "lengths_at_its_top_Å": {"C–H, parting": 1.5}, "bader_charge_of_the_gas's_atoms_at_its_end_e": -0.64, "reaction_energy_eV": {"r²SCAN+rVV10": -2.33, "rev-vdW-DF2": -1.81, "optB88-vdW": -1.79, "spread": "0.54 eV (23%)"}, "vibrations": "calculated and estimated", "log10_prefactor_per_second_at_250_C": 11.0, "notes_on_the_results": {"doubts": ["By r²SCAN+rVV10 at 250 °C its H could return within a second, so its rate holds only if that H is carried off.", "Its reaction energy is that of a lower form of the product, to which no way was calculated."]}}, "other_reactions": [{"equation": "Si(nPr)(OMe)₃ → Si(nPr)(OMe)₂* + OMe*", "doubts": ["Some of these results are doubtful; see the notes after them."], "r²SCAN+rVV10": {"reaction_energy_eV": -2.34}, "notes_on_the_results": {"doubts": ["At 250 °C its product mostly falls back.", "Its reaction energy is that of a lower form of the product, to which no way was calculated."]}}]}, "Si₃N₄": {"cell": "1.16 nm², 105 atoms before the gas, 1×1 k-points and 540 eV", "whole_molecule": {"held_by": "3 hydrogen bonds between its O and the face's H", "shortest_distances_Å": {"its O to the face's H": 2.13}, "bader_charge_of_the_bound_molecule_e": -0.01, "binding_energy_eV": {"r²SCAN+rVV10": -0.92, "rev-vdW-DF2": -0.81, "optB88-vdW": -1.1, "HSE06-D3(BJ)": -0.98, "ωB97M-V": -1.02, "spread": "0.29 eV (32%)"}, "vibrations": "calculated", "desorption": {"log10_prefactor_per_second_at_250_C": 19.6, "log10_rate_constant_per_second": {"r²SCAN+rVV10": [10.0, 11.8, 13.1], "rev-vdW-DF2": [11.3, "at once"], "optB88-vdW": [7.8, 10.1, 11.6], "HSE06-D3(BJ)": [9.3, 11.3, 12.6], "ωB97M-V": [10.9, 12.3]}}}, "fastest_reaction_by_r²SCAN+rVV10_at_250_C": {"equation": "N–H* + Si(nPr)(OMe)₃ → N–Si(nPr)(OMe)₂* + MeOH", "sort": "exchange of its OMe with the face's N–H", "lengths_at_its_top_Å": {"N–H, parting": 1.06, "Si–O, parting": 2.54, "H–O, forming": 1.56, "Si–N, forming": 1.83}, "reaction_energy_with_the_by_product_in_the_gas_eV": {"r²SCAN+rVV10": -0.14, "rev-vdW-DF2": -0.08, "optB88-vdW": -0.25, "HSE06-D3(BJ)": -0.33, "ωB97M-V": -0.2, "spread": "0.25 eV (179%)"}, "desorption_barrier_of_the_by_product_eV": {"r²SCAN+rVV10": 0.53, "rev-vdW-DF2": 0.48, "optB88-vdW": 0.59, "HSE06-D3(BJ)": 0.5, "ωB97M-V": 0.55, "spread": "0.11 eV (21%)"}, "vibrations": "calculated", "log10_prefactor_per_second_at_250_C": 10.9}}}, "inhibitor_layers": {"Ru(0001)": {"form": "a layer of SiC₆H₁₅O₃ from Si(nPr)(OMe)₃, held by C–Ru and O–Ru bonds (Si(nPr)(OMe)₃ → SiC₆H₁₅O₃* + ½ H₂)", "molecules_in_the_cell": 3, "molecules_per_nm2": 1.9, "height_Å": 6.3, "bonds_to_the_face": {"C–Ru": {"for_each_molecule": 1.0, "mean_Å": 2.18}, "O–Ru": {"for_each_molecule": 2.0, "mean_Å": 2.29}}, "share_of_the_face_hidden_from_above": 0.91, "widest_opening_from_above_Å": 1.5, "widest_opening_with_one_missing_Å": 5.5, "energy_of_adding_the_first_eV": {"r²SCAN+rVV10": -1.76, "rev-vdW-DF2": -1.34, "optB88-vdW": -1.39, "spread": "0.42 eV (24%)"}, "loss_by_heat": {"equation": "C₆H₁₅O₃Si* → C₆H₁₄O₃Si + H*", "doubts": ["Some of these results are doubtful; see the notes after them."], "note": "In r²SCAN+rVV10 its top is crossed far faster than this, and the rate is set by the escape of what leaves.", "reaction_energy_with_the_by_product_adsorbed_eV": {"r²SCAN+rVV10": -0.1, "rev-vdW-DF2": -0.06, "optB88-vdW": 0.03, "spread": "0.13 eV (130%)"}, "reaction_energy_with_the_by_product_in_the_gas_eV": {"r²SCAN+rVV10": 2.07, "rev-vdW-DF2": 1.68, "optB88-vdW": 1.92, "spread": "0.39 eV (19%)"}, "vibrations": "calculated", "log10_rate_per_molecule_per_second": {"r²SCAN+rVV10": [-3.8, 1.1, 4.4], "rev-vdW-DF2": [1.3, 5.2, 7.8], "optB88-vdW": [-0.5, 3.7, 6.5], "spread": [5.1, 4.1, 3.4]}, "notes_on_the_results": {"doubts": ["The layer is crowded, in that its weakest molecule gains 0.7 eV less than a lone one in r²SCAN+rVV10. Any one molecule's loss can relieve that, so a fast loss may only thin the layer.", "Its molecules also rest on the face by a fully bonded N, O or S. Scissions at that atom weren't searched, so the layer may go far sooner than this."]}}}, "Si₃N₄": {"no_layer": "No layer was built, since by r²SCAN+rVV10 the whole molecule leaves within a second even at 100 °C, and no reaction that was found would leave a lasting product within an hour at 1 kPa and up to 400 °C."}}, "precursor_on_a_full_layer": {"Ru(0001)": {"note": "These take the layer as given, though r²SCAN+rVV10 doesn't show it to stay at 250 or 350 °C.", "cell": "1.57 nm², with 175 atoms in the slab and its layer, 2×2 k-points and a cutoff of 540 eV", "whole_molecule": {"held_by": "no bond or hydrogen bond, going by distances", "shortest_distances_Å": {"its O to an inhibitor's H": 2.42}, "height_of_its_Ru_above_the_undisturbed_layer's_highest_heavy_atom_Å": 1.6, "bader_charge_of_the_bound_molecule_e": -0.02, "binding_energy_eV": {"r²SCAN+rVV10": -0.56, "rev-vdW-DF2": -0.42, "optB88-vdW": -0.67, "spread": "0.25 eV (45%)"}, "vibrations": "estimated", "desorption": {"log10_rate_constant_per_second": {"r²SCAN+rVV10": ["at once", "at once", "at once"], "rev-vdW-DF2": ["at once", "at once", "at once"], "optB88-vdW": [11.8, "at once", "at once"]}}}, "fastest_reaction_by_r²SCAN+rVV10_at_250_C": {"equation": "Ru(dmbd)(CO)₃ → C₉H₉O₃Ru* + H*, by C–H scission", "doubts": ["Some of these results are doubtful; see the notes after them."], "sort": "scission of one of its C–H bonds", "lengths_at_its_top_Å": {"C–H, parting": 1.56}, "reaction_energy_eV": {"r²SCAN+rVV10": 0.13, "rev-vdW-DF2": 0.53, "optB88-vdW": 0.4, "spread": "0.40 eV (308%)"}, "vibrations": "estimated", "log10_prefactor_per_second_at_250_C": 11.6, "notes_on_the_results": {"doubts": ["By r²SCAN+rVV10 at 250 °C its H could return within a second, so its rate holds only if that H is carried off.", "Its saddle wasn't followed down to the reactants and the products.", "The search moved inhibitors by up to 2.3 Å across the face, and the energies include that. No barrier to those moves was calculated, so the layer may block more than this shows."]}}, "other_reactions": [{"equation": "[C₆H₁₅O₃Si]* + Ru(dmbd)(CO)₃ → [C₆H₁₅O₃Si]Ru(dmbd)(CO)₂* + CO, where the inhibitor's group is in square brackets", "r²SCAN+rVV10": {"reaction_energy_with_the_by_product_in_the_gas_eV": 1.22}}]}}, "precursor_on_a_layer_with_one_molecule_missing": {"Ru(0001)": {"note": "These take the layer as given, though r²SCAN+rVV10 doesn't show it to stay at 250 or 350 °C.", "cell": "1.57 nm², with 150 atoms in the slab and its layer, 2×2 k-points and a cutoff of 540 eV", "not_searched": ["No further reaction was searched, since in the learned potential the precursor reacts freely with the face itself."], "whole_molecule": "No adsorbed state in which it stays whole is given.", "other_reactions": [{"equation": "Ru(dmbd)(CO)₃ → its products* (Ru–C parted)", "doubts": ["Some of these results are doubtful; see the notes after them."], "notes_on_the_results": {"doubts": ["No barrier was found.", "That nothing hinders its way from the gas is the learned potential's finding alone."]}}], "notes_on_the_results": {"doubts": ["No sound bound state of the whole precursor was found, but a pose reacted as DFT relaxed it."]}}}, "comparison": {"about": "These are calculated steps on ideal slabs, and no forecast of whether or where a film grows, even where the methods agree. A rule that we built on such steps called 22 of 50 published cases of selective deposition rightly (44%), where always saying “no selectivity” gets 25. What follows comes from the same states as the rates above. The precursor's uptake is how often an empty site gains it for at least a second. Where the bound molecule stays that long, every collision is assumed to count, less any that a calculated saddle before that state turns back. Otherwise it's the collisions times the chance of its likeliest reaction that leaves its central atom there. It has a range where a product can fall back or carry that atom off, or where the whole molecule, if it ignored its neighbours, would fill most sites but leaves within a second, as the further step that uses that state up takes a second or no time. Where r²SCAN+rVV10 has a by-product leave within that second, its calculated exit is the further step, and gives no range. By our own criterion the inhibitor stays where a lone molecule takes the layer's form within 100 s at 100 Pa, and then can't return to the gas within a second. A form that loses an H to a metal, or an acidic one to a bare metallic nitride's N or a metal's adsorbed O (whose hop to the metal is assumed), stays instead unless it's over 0.2 eV uphill in free energy, with that H adsorbed or gone as H₂ at 0.1 Pa, and always where we lack the H's energy. The layer is then taken to be complete, unless heat removes one of its molecules, or takes one over the top of a scission on a metal (other than a β hydrogen's), within a second, which may only thin it, and the precursor then has no rate. Nor has it where a form that wouldn't last crosses such a top, or loses one of two fragments other than H, sooner than it returns to the gas. Otherwise, where no form stays the surface is taken to be clean, though a few molecules may still break there, and where only another form does, whose layer wasn't calculated, the precursor has no rate. A layer is full by our own cut-off on what a further molecule gains, and a missing molecule's site is as it was before the inhibitor came. Further bonds, cross-links and reactions of a molecule's leftover ligands are left out, and only a few sorts of loss were searched. A form that has given off a by-product is assumed not to return, though on a hydroxylated oxide it might, by taking a neighbouring OH's proton.", "the_inhibitor's_fate": {"Ru(0001)": {"note": "These leave out a possible way of decomposing, which wasn't searched.", "r²SCAN+rVV10": ["stays but loses a further H", "thins or decomposes", "thins or decomposes"], "rev-vdW-DF2": ["thins or decomposes", "thins or decomposes", "thins or decomposes"], "optB88-vdW": ["stays but loses a further H", "thins or decomposes", "thins or decomposes"]}, "Si₃N₄": {"r²SCAN+rVV10": ["reacts too slowly to stay", "reacts too slowly to stay", "reacts too slowly to stay"], "rev-vdW-DF2": ["reacts too slowly to stay", "reacts too slowly to stay", "reacts too slowly to stay"], "optB88-vdW": ["reacts too slowly to stay", "reacts too slowly to stay", "reacts too slowly to stay"], "HSE06-D3(BJ)": ["reacts too slowly to stay", "reacts too slowly to stay", "reacts too slowly to stay"], "ωB97M-V": ["reacts too slowly to stay", "reacts too slowly to stay", "reacts too slowly to stay"]}}, "log10_of_the_precursor's_uptake_on_Ru(0001)_over_that_on_Si₃N₄": {"without the inhibitor": {"rev-vdW-DF2": [17.5, 15.0, 13.3], "optB88-vdW": [14.2, 12.3, 11.0]}}, "at_250_C": {"the inhibitor": "By r²SCAN+rVV10, on Ru(0001) the inhibitor thins or decomposes, and on Si₃N₄ it reacts too slowly to stay. On Ru(0001) heat removes a better-held molecule of the layer in about 10^-1 s (C₆H₁₅O₃Si* → C₆H₁₄O₃Si + H*, +2.1 eV), which may only thin it, as it's crowded. What that leaves can differ from the calculated gap.", "without the inhibitor": "By r²SCAN+rVV10, on Ru(0001) the precursor binds by 4.1 eV and stays, and is assumed to be taken up at every collision, which is an upper limit, as any barrier on its way in is left out. On Si₃N₄ the precursor is taken up by reacting (Ru(dmbd)(CO)₃ → Ru(dmbd)(CO)₂* + CO), at under 10^-10 s⁻¹. Its calculated uptake is at least tenfold faster on Ru(0001) by all 3 methods."}}, "run_times": {"about": "Measured hours of all the calculations that this pair draws on, most of which other records share. A card is a GPU.", "programs": ["dft", "dft", "PET-MAD-S 1.6.0", "dft-python", "simple-dftd3 1.7"], "r²SCAN+rVV10": {"core_hours": 2040.68, "card_hours": 2.23}, "rev-vdW-DF2": {"core_hours": 264.12}, "optB88-vdW": {"core_hours": 288.27}, "HSE06-D3(BJ)": {"core_hours": 0.09, "card_hours": 0.1}, "ωB97M-V": {"core_hours": 0.23, "card_hours": 0.2}, "searches, and other runs": {"core_hours": 546.1, "card_hours": 0.23}}}